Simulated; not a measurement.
{"property": "capture of carriers at a defect's level", "host": "crystalline InGaZnO₄, with Ga and Zn ordered in rows", "formula": "InGaZnO4", "space_group": "P2/m", "defect": "Li on a site of Zn", "symbol": "Li_Zn", "level": "(0/-1)", "series": ["Capture at the levels of Li_Zn in crystalline InGaZnO₄, with Ga and Zn ordered in rows", "Capture at the (0/-1) level of Li_Zn in crystalline InGaZnO₄, with Ga and Zn ordered in rows, alone and with a neighbouring defect", "Capture at the (0/-1) level of defects on a site of Zn in crystalline InGaZnO₄, with Ga and Zn ordered in rows", "Capture at the (0/-1) level of Li on a cation's site, in several hosts"], "method": "Every value is calculated by DFT, and not measured, in our plane-wave PAW DFT code. Each is under its method's name: the screened hybrid HSE06; DD-r²SCAN, which is r²SCAN with a share of 1/ε∞ = 0.247 of unscreened exact exchange; the middle-range hybrid HISS; or plain r²SCAN, whose gap is too narrow. The cell has 168 sites, on r²SCAN's lattice, with one mean-value k-point and smooth cutoffs centred on 510 eV (HSE06 and HISS) and 540 eV (DD-r²SCAN and r²SCAN). Each charge's start came from a search of many sites, shapes and spins in r²SCAN and HSE06, on an earlier build. HSE06 relaxed those starts. To find two states that a downhill path joins, one charge's structure is then given the other charge and relaxed. Each method relaxed both states at those spins, and followed each along the line through the minima, with closed shells kept unpolarised. Lower electronic states were searched for at both minima's structures, and not at the other points. The points take a looser SCF tolerance than the default, which moved a test's energy by under 0.2 meV. Where the carrier leaves its orbital on the defect, the difference of the two curves is extended as a straight line. Levels have Kumagai and Oba's correction (Phys. Rev. B 89, 195205), and count from that method's own band edges. The ions beyond the cell are added, as a second vibration that a point charge displaces, to the relaxation energies, Huang–Rhys factors, light, barriers and cross-sections. Cross-sections follow Alkauskas, Yan and Van de Walle (Phys. Rev. B 90, 075202), on each method's anharmonic curves. All take HSE06's electron–phonon coupling with the bands within 26 meV of the edge, uncorrected for the cell's charge, and a point charge's Sommerfeld factor at HSE06's harmonic mean mass. That analysis is by our own code. There is no spin–orbit coupling, dispersion term, vibrational entropy or narrowing of the gap by vibrations.", "lab_check": {"result": "This kind missed most of the marks that were set before it was compared with measurements. Only its levels passed. The figures are HSE06's, mostly for Si, Ge and GaN, and no gate oxide or silicon nitride was checked.", "levels": "Passed in HSE06 and DD-r²SCAN, and missed in the other two. 55 of 57 were found, and missed by 0.13 eV on average (10% of the gap), and by up to 0.67. DD-r²SCAN's missed by 0.13, HISS's by 0.18 and r²SCAN's by 0.28. Differences within a host missed by 0.14 eV, which is 90% of their mean size, though those over 0.2 eV had the right sign in 93% of pairs. The only three in oxides (Ga₂O₃ and ZnO) were all about 0.4 eV too shallow (34 to 71% of their depth). HSE06's gaps of GaN and AlN are 8% too narrow, and the other hybrids' 5 to 16% too wide. Oxides' gaps may be further off.", "relaxation_energies": "Missed. 20 were too large by 0.17 eV on average (53% of the measured mean), as an offset and not a factor, and the other hybrids' were larger still. In GaN about 0.07 eV of that comes from how the measured ones are defined. Changes within a host were good to 28%, and those over 0.1 eV had the right sign in 96% of pairs. Ten phonon energies were 37% too low, largely as they leave out the ions beyond the cell.", "light": "Missed. All 16 energies were too low, by 0.45 eV on average (17%; DD-r²SCAN's missed by 12% and HISS's by 11%) and by up to 1.3 in ZnO, though changes over 0.2 eV within a host all had the right sign. Ten widths in GaN were within 11% on average, but their order was unreliable.", "cross_sections": "Missed badly. 30 of 44 got a value. The 16 that release under three times their relaxation energy were off by a median factor of 10, and by up to 10⁵. The other 14 were off by a median factor of about 6,000, and by up to 10¹⁰ or more, nearly all too low, as were all 7 at attractive centres.", "barriers": "Missed. The cross-sections' own had a value for only 11, which missed by 0.02 eV on average, or as much as their size. Of the 16 classical barriers on the curves, 8 were under 0.1 eV, and the rest were 0.12 to 2.3 eV. So a high barrier or a small cross-section here doesn't show that the real capture is slow."}, "known_error": "A random sample, of 69 levels of 25 defects, was repeated in HSE06 in a cell about twice as large, at one k-point. In gaps over 2 eV the levels moved by 0.3% of the gap on average, the relaxation energies by 1.5% of their mean and the barriers by 5% of theirs. In narrower gaps those were 1.3%, 7% and 27%, the last mostly in a few cases. Cross-sections typically moved under twofold, but at worst by over 10⁵ (in Ge). By the later, fuller set of those repeats, about one in nine distances between the minima, and one in seven Huang–Rhys factors, moved by 10% or more. Searching 26 crossings in all coordinates changed their barriers by about 20% of their mean, and lowered 5 by over 0.1 eV. In a small cell, VASP's HSE06 repeated 172 sums of the two relaxation energies to 0.3% of their mean in the wider gaps, and to 0.5% in the narrower. In one more it ended in another electronic state, and was 55% higher. A barrier that rests on an extended curve is rough. Searching 61 defects again, with three times the random moves, found a lower state at 7 of their 183 stable charges (4%).", "definitions": "Q is the mass-weighted distance along the straight line from the higher charge's minimum (x = 0) to the lower's (x = 1). A charge's relaxation energy is its energy at the other's structure above its own minimum. Its phonon energy is from the cell's curvature along Q about that minimum, and its Huang–Rhys factor counts the phonons in its relaxation. A barrier on the curves is the least classical energy at which the two states meet, with the carrier at its band's edge. Tunnelling or a crossing off the line can make a real activation energy far lower, and a repulsive centre's field adds to it. Marcus's is (released − λ)²/4λ, for the mean relaxation energy λ, where the two are within twofold. A capture is inverted if it releases more than the final charge's relaxation energy. Light's energies are vertical ones, between the level and that band's edge. They're given where they lie in the gap and both charges keep the carrier on the defect, and don't show that it glows. A width is at half height, for a Gaussian. It takes one vibration along the line for all those in the cell, and so is narrower than they would give wherever soft and stiff ones both take part. A cross-section is for direct capture by many phonons alone, into one final structure, and is the coefficient over √(3kT/m), with the density-of-states mass. It leaves out capture through excited or hydrogen-like states, other vibrations, Auger capture and light, so a real one can be far larger. The carrier is taken to be in its band, though many oxides trap holes by themselves. A host's atom between the sites, with an empty site beside it, has sometimes just swung aside by about 1 Å, with its bonds whole. A small v is a vacancy.", "notes_with_values_in_HSE06_unless_they_name_another_method": ["Some of these results are doubtful; see the notes after them."], "band_gap_eV": {"HSE06": 3.02, "DD-r²SCAN": 4.08, "HISS": 4.04, "r²SCAN": 1.79}, "level_above_valence_band_eV": {"HSE06": 0.62, "DD-r²SCAN": 1.29, "HISS": 1.18, "r²SCAN": 0.09}, "distance_between_the_minima_u½Å": {"HSE06": 4.19, "DD-r²SCAN": 4.27, "HISS": 4.26, "r²SCAN": 0.63}, "longest_move_of_an_atom_Å": {"HSE06": 0.32, "DD-r²SCAN": 0.33, "HISS": 0.33, "r²SCAN": 0.04}, "part_of_each_relaxation_energy_from_ions_beyond_the_cell_eV": 0.26, "states": [{"charge": 0, "net_spin_μB": 1, "structure_in_HSE06": "One Li lies on a 5-fold site of Zn, with 5 O at 1.95 to 2.39 Å.", "relaxation_is_a_rough_one_from_an_extended_curve_in": "HSE06, DD-r²SCAN, HISS and r²SCAN", "relaxation_energy_eV": {"HSE06": 1.25, "DD-r²SCAN": 1.42, "HISS": 1.58, "r²SCAN": 0.29}, "phonon_energy_meV": {"HSE06": 24, "DD-r²SCAN": 26, "HISS": 27, "r²SCAN": 24}, "Huang_Rhys_factor": {"HSE06": 45.0, "DD-r²SCAN": 49.0, "HISS": 53.0, "r²SCAN": 5.0}}, {"charge": -1, "net_spin_μB": 0, "structure_in_HSE06": "One Li lies on a 5-fold site of Zn, with 5 O at 1.96 to 2.46 Å.", "relaxation_energy_eV": {"HSE06": 1.39, "DD-r²SCAN": 1.5, "HISS": 1.56, "r²SCAN": 0.31}, "phonon_energy_meV": {"HSE06": 29, "DD-r²SCAN": 30, "HISS": 31, "r²SCAN": 32}, "Huang_Rhys_factor": {"HSE06": 42.0, "DD-r²SCAN": 45.0, "HISS": 46.0, "r²SCAN": 5.2}}], "electron_capture": {"reaction": "Li_Zn(0) + e⁻ → Li_Zn(-1)", "centre": "neutral", "energy_released_eV": {"HSE06": 2.4, "DD-r²SCAN": 2.79, "HISS": 2.86, "r²SCAN": 1.7}, "barrier_rests_on_an_extended_curve_in": "r²SCAN", "Marcus's_barrier_eV": {"HSE06": 0.22, "DD-r²SCAN": 0.3, "HISS": 0.27, "r²SCAN": 1.63}, "emitted_light_eV": {"HSE06": 1.0, "DD-r²SCAN": 1.29, "HISS": 1.3, "r²SCAN": 1.39}, "its_width_at_0_K_eV": {"HSE06": 0.46, "DD-r²SCAN": 0.47, "HISS": 0.48, "r²SCAN": 0.34}, "direct_multiphonon_cross_section_at_300_K_cm²": {"HSE06": 1.3e-19, "DD-r²SCAN": 3.1e-21, "HISS": 3.9e-21}, "its_range_among_the_hybrids_in_decades": 1.6, "in_HSE06": {"coupling_eV_per_u½Å": 0.011, "coupling_taken_at": "Li_Zn(0)", "Sommerfeld_factor_at_300_K": 1.0, "coefficient_at_300_K_cm³_per_s": 3.1e-12, "cross_section_cm²": {"150 K": 2e-20, "450 K": 5.7e-19}, "its_activation_energy_near_300_K_eV": 0.09}}, "hole_capture": {"reaction": "Li_Zn(-1) + h⁺ → Li_Zn(0)", "centre": "attractive", "energy_released_eV": {"HSE06": 0.62, "DD-r²SCAN": 1.29, "HISS": 1.18, "r²SCAN": 0.09}, "barrier_rests_on_an_extended_curve_in": "HSE06, DD-r²SCAN, HISS and r²SCAN", "barrier_on_the_curves_eV": {"DD-r²SCAN": 0.0, "HISS": 0.03, "r²SCAN": 0.03}, "Marcus's_barrier_eV": {"HSE06": 0.09, "DD-r²SCAN": 0.0, "HISS": 0.02, "r²SCAN": 0.04}, "absorbed_light_that_frees_the_carrier_eV": {"HSE06": 2.02, "DD-r²SCAN": 2.79, "HISS": 2.74, "r²SCAN": 0.4}, "doubts_on_the_cross_section": "An attractive centre often captures much faster through its hydrogen-like states. A value over 2.1e-14 cm² passes what s-wave scattering allows at 300 K, so it only shows that the capture is very fast.", "direct_multiphonon_cross_section_at_300_K_cm²": {"HSE06": 7.3e-16, "DD-r²SCAN": 2.8e-14, "HISS": 8.3e-15}, "its_range_among_the_hybrids_in_decades": 1.6, "in_HSE06": {"coupling_eV_per_u½Å": 0.0052, "coupling_taken_at": "Li_Zn(0)", "Sommerfeld_factor_at_300_K": 18.0, "coefficient_at_300_K_cm³_per_s": 6e-09, "cross_section_cm²": {"150 K": 2.6e-16, "450 K": 1.1e-15}, "its_activation_energy_near_300_K_eV": 0.03}}, "agreement_between_methods": {"the_level_lies": {"in the gap's lower half": "HSE06, DD-r²SCAN, HISS and r²SCAN"}, "the_lower_barrier_on_the_curves_is": {"the hole's": "HSE06, DD-r²SCAN, HISS and r²SCAN"}, "the_electron's_capture_is": {"inverted": "HSE06, DD-r²SCAN, HISS and r²SCAN"}, "the_hole's_capture_is": {"not inverted": "HSE06, DD-r²SCAN, HISS and r²SCAN"}, "range_of_λ_among_the_hybrids_as_percent_of_its_mean": 17}, "atoms_in_HSE06": {"orbital_that_takes_the_carrier": "By Löwdin's projections at x = 0.5 and one k-point, which can make like atoms differ, it has 62% on O4 (mostly p), 8% on O7 (mostly p) and 5% on O5 (mostly p), and 4% on the half of the atoms that is furthest from the defect.", "bonds_and_near_distances_that_change_most_Å_from_0_to_-1": ["Ga1–O4 2.664 → 2.055", "Ga1–O9 1.842 → 1.994", "O4–Zn1 2.033 → 1.952", "O7–Zn2 2.042 → 1.965", "O5–Li1 2.389 → 2.461", "Zn3–O7 2.033 → 1.964"], "columns": "atom | place at x = 0, in Å from the defect's middle | move to x = 1, in Å | moments at x = 0 and 1, in μB | Bader charges likewise", "nearest_atoms": ["Li1 | 0.00 0.00 0.00 | 0.00 0.11 0.02 | 0.00 0.00 | 0.90 0.90", "O1 | -0.03 0.10 -1.94 | 0.00 -0.01 0.01 | 0.03 0.00 | -1.31 -1.33", "O2 | 1.71 -0.81 0.47 | 0.00 0.00 0.00 | 0.00 0.00 | -1.37 -1.37", "O3 | -1.73 -0.90 0.32 | -0.01 0.01 0.01 | 0.00 0.00 | -1.37 -1.37", "O4 | 0.09 2.02 0.15 | -0.03 0.03 0.32 | 0.79 0.00 | -0.83 -1.37", "O5 | 0.07 0.23 2.38 | 0.01 -0.08 0.10 | 0.03 0.00 | -1.33 -1.35", "Zn1 | -1.70 2.97 0.03 | 0.08 -0.04 0.02 | 0.01 0.00 | 1.36 1.35", "Ga1 | 0.02 2.01 2.81 | 0.02 0.01 -0.29 | 0.01 0.00 | 1.96 1.99", "O6 | -1.68 2.94 -1.94 | -0.01 0.00 0.01 | 0.02 0.00 | -1.30 -1.31", "O7 | 1.53 2.90 2.20 | 0.12 0.06 0.12 | 0.05 0.00 | -1.32 -1.34", "Zn2 | 3.33 2.04 2.67 | 0.02 -0.01 0.01 | 0.00 0.00 | 1.35 1.35", "O8 | -1.60 -0.81 4.62 | -0.03 -0.02 0.00 | 0.00 0.00 | -1.31 -1.31", "O9 | 0.03 2.04 4.65 | 0.00 0.01 -0.14 | 0.00 0.00 | -1.34 -1.33", "Zn3 | 1.69 4.87 2.67 | 0.01 0.02 0.01 | 0.00 0.00 | 1.35 1.35"]}, "curves_in_HSE06": {"columns": "x | Q in u½Å | the cell's energy in eV above its own minimum, of Li_Zn(0) | of Li_Zn(-1). Brackets mark a point that the curve leaves out, as one charge's electrons are changing their state there or before it, and a dash one that wasn't obtained.", "points": ["-1.33 | -5.60 | 2.613 | 5.668", "-1.00 | -4.20 | 1.414 | 4.126", "-0.67 | -2.83 | 0.616 | 2.906", "-0.35 | -1.49 | 0.163 | 1.954", "0.00 | 0.00 | 0.000 | 1.133", "0.25 | 1.05 | 0.071 | 0.683", "0.50 | 2.10 | 0.262 | 0.334", "0.75 | 3.14 | (0.466) | 0.095", "1.00 | 4.19 | (0.456) | 0.000", "1.32 | 5.51 | (0.691) | 0.226", "1.49 | 6.26 | (1.118) | 0.655", "1.67 | 7.02 | (1.930) | 1.472", "1.83 | 7.68 | (3.138) | 2.686"]}, "host_crystal": {"primitive_cell_Å": ["6.6346 0.0248 0.0275", "-1.6479 2.8543 0.0000", "1.6985 0.9806 8.6074"], "supercell_matrix": [[-2, -3, 1], [0, 3, -1], [-1, -3, -1]], "nearest_image_Å": 13.2, "means_over_directions_in_r²SCAN": {"optical_permittivity": 4.05, "static_permittivity": 11.9, "mean_longitudinal_optical_phonon_meV": 70}, "masses_of_one_band_and_valley_in_HSE06": {"electron": {"density_of_states": 0.25, "harmonic_mean": 0.25}, "hole": {"density_of_states": 2.1, "harmonic_mean": 1.7}}}, "notes_on_the_results": {"notes_with_values_in_HSE06_unless_they_name_another_method": ["In HSE06 the carrier changes its orbital on the defect between the minima. The curves keep to one orbital, so barriers beyond that change are less sure.", "In r²SCAN an atom ended over 0.25 Å from its start, so the values are for another structure than HSE06's.", "In r²SCAN the carrier's orbital reaches across much of the cell, so its values may depend on the cell's size."]}, "run_times": ["HSE06 relaxation and search for lower electronic states in our DFT code, 3 runs (168 atoms): 20 to 28 s each on one H200.", "HSE06 in our DFT code: both charges' relaxations, the points of both curves, and the searches for lower electronic states (168 atoms): 232 s on one H200.", "HSE06 relaxation of the perfect supercell, and band edges in the primitive cell, in our DFT code (168 atoms): 20 s on one H200.", "HSE06 electron–phonon couplings with the band edges in our DFT code (168 atoms): 150 s on one H200.", "DD-r²SCAN in our DFT code: both charges' relaxations, the points of both curves, and the searches for lower electronic states (168 atoms): 314 s on one H200.", "DD-r²SCAN relaxation of the perfect supercell, and band edges in the primitive cell, in our DFT code (168 atoms): 27 s on one H200.", "HISS in our DFT code: both charges' relaxations, the points of both curves, and the searches for lower electronic states (168 atoms): 291 s on one H200.", "HISS relaxation of the perfect supercell, and band edges in the primitive cell, in our DFT code (168 atoms): 41 s on one H200.", "r²SCAN in our DFT code: both charges' relaxations, the points of both curves, and the searches for lower electronic states (168 atoms): 1,048 s on 32 vCPUs (AMD EPYC).", "r²SCAN relaxation of the perfect supercell, and band edges in the primitive cell, in our DFT code (168 atoms): 18 s on 32 vCPUs (AMD EPYC)."]}